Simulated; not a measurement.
{"formula": "Li3BaSr2BiSb2", "space_group": "Amm2", "property": "electric field gradients and quadrupole couplings", "method": {"name": "r²SCAN+rVV10", "program": "dft", "known_error": "In our tests on 74 crystals, 83 quadrupole couplings of various elements lay typically 10% from the measured ones, and within 25% four times in five, though small ones can be far off."}, "notes": ["The gradients are for atoms at rest. Vzz is the tensor's principal value of largest size. A coupling is the size of eQVzz/h, for the isotope's tabulated quadrupole moment Q (Stone, IAEA, INDC(NDS)-0833, 2021, and for Bi arXiv:2503.19488). A site's number counts its element's sites in the structure's order. The gradients are calculated with harder PAW data than usual, which can change the gradients at elements other than Bi by about a tenth.", "Spin–orbit coupling is left out, which can move the gradients at and beside Bi and Sb. In our tests it moved some heavy elements' by next to nothing, and Bi's in Bi₂Se₃ by over half.", "The remaining notes are on the crystal's structure and ground state.", "Without spin–orbit coupling, the gap in r²SCAN+rVV10 of a compound of Pb, Bi or Po can be far wider than the real one, as it is in PbTe and Bi₂Te₃.", "With spin–orbit coupling a gap in r²SCAN+rVV10 is usually too narrow, so it needn't be nearer the real one than the gap without."], "values": {"sites": {"Li1": {"Vzz_1e21_V_per_m2": 0.02, "asymmetry": 0.07, "isotope": "7Li", "quadrupole_coupling_size_MHz": 0.019, "highest_NQR_line_MHz": 0.01}, "Li2": {"Vzz_1e21_V_per_m2": -0.041, "asymmetry": 0.68, "isotope": "7Li", "quadrupole_coupling_size_MHz": 0.04, "highest_NQR_line_MHz": 0.021}, "Ba": {"Vzz_1e21_V_per_m2": 9.64, "asymmetry": 0.01, "isotope": "137Ba", "quadrupole_coupling_size_MHz": 55.0, "highest_NQR_line_MHz": 27.5}, "Sr": {"Vzz_1e21_V_per_m2": 5.44, "asymmetry": 0.04, "isotope": "87Sr", "quadrupole_coupling_size_MHz": 40.1, "highest_NQR_line_MHz": 6.68}, "Bi": {"Vzz_1e21_V_per_m2": -3.66, "asymmetry": 0.78, "Vzz_axis": "along c", "isotope": "209Bi", "quadrupole_coupling_size_MHz": 37.4, "highest_NQR_line_MHz": 5.91}, "Sb": {"Vzz_1e21_V_per_m2": -7.58, "asymmetry": 0.49, "isotope": "121Sb", "quadrupole_coupling_size_MHz": 99.5, "highest_NQR_line_MHz": 28.6}}}, "structure": {"cell": {"a": 4.838, "b": 13.983, "c": 7.932}, "sites": [["Li", "2a", 0, 0, 0], ["Li", "4d", 0, 0.1228, 0.3518], ["Ba", "2b", 0.5, 0, 0.6662], ["Sr", "4e", 0.5, 0.2127, 0.0227], ["Bi", "2b", 0.5, 0, 0.2262], ["Sb", "4d", 0, 0.1726, 0.7359]], "relaxed_in": "r²SCAN+rVV10", "starting_structure": "a calculated one from the Open Quantum Materials Database"}, "ground_state": {"method": "r²SCAN+rVV10", "program": "dft", "energy_above_hull_meV_per_atom": 42, "magnetic_order": "none"}, "notes_on_the_results": {"notes": ["By Löwdin's projections, Bi's p orbital along the axis of Vzz holds 1.40 electrons, and the two across it 1.46 each on average. These counts move charge from anions to cations, so they compare only between sites with like neighbours, and to about 0.03 electron. In our tests an imbalance of under 0.2 electron followed the gradient poorly."]}, "run_times": {"this_property": ["r²SCAN+rVV10 single point with electric field gradients (9 atoms, 144 k-points, 800 eV cutoff): 97 s on 4 vCPUs (Intel Xeon).", "r²SCAN+rVV10 single point (9 atoms, 144 k-points): 32 s on 4 vCPUs (Intel Xeon).", "Together these used 8.6 vCPU-minutes."]}}